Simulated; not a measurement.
{"formula": "La2AcPuO8", "space_group": "P2/m", "property": "magnetic ground state among collinear orders", "method": {"name": "r²SCAN", "program": "dft", "known_error": "On compounds of Ce, Yb and the actinides in our tests, it told rightly whether a magnet has a net moment or is an antiferromagnet in 29 of 41, and gave moments to 30 of 43 that have no magnetic order."}, "notes": ["The moments are spins alone, and a site's is that within a sphere whose radius is about 0.4 of its atom's shortest bond.", "A label such as O2 counts that element's sites, in the structure's order.", "The values with spin–orbit coupling rest on a further run, with no atom moved and the spins started along c. All the others leave it out. A small change in an actinide's spin doesn't show that the coupling matters little.", "A partly filled 5f shell has several states in r²SCAN, and a calculation can end in one that is up to 0.1 eV per atom above the lowest, with another gap and another ranking of the magnetic orders.", "The moments on plutonium are the spins alone, without the orbital moment, which opposes the spin and is usually as large or larger. The real moments on plutonium, and their order, may be quite different, or they may vanish.", "r²SCAN puts the filled 5f levels of plutonium too high and the empty ones too low, so the real gap may be much wider than r²SCAN's, as it was by 1.5 to 2 eV in our tests of three dioxides.", "With spin–orbit coupling a gap in r²SCAN is usually too narrow, so it needn't be nearer the real one than the gap without."], "caution": "Some of these results are doubtful; see the notes after them.", "structure": {"cell": {"a": 4.206, "b": 7.732, "c": 5.65, "beta": 96.49}, "sites": [["La", "2i", 0, 0.248, 0], ["Ac", "1g", 0.5, 0, 0.5], ["Pu", "1h", 0.5, 0.5, 0.5], ["O", "2m", 0.011, 0, 0.762], ["O", "2n", 0.0968, 0.5, 0.2969], ["O", "4o", 0.4441, 0.2931, 0.7294]], "relaxed_in": "r²SCAN", "starting_structure": "a calculated one from the Alexandria database"}, "values": {"magnetic_order": "ferromagnetic", "kind_of_order_is_decided_in_this_method": false, "net_moment_μB_per_formula_unit": 1.0, "magnetisation_T": 0.064, "site_moments_μB": {"Pu": 1.14, "O2": -0.06, "O3": -0.06}, "with_spin_orbit": {"sizes_of_spin_moments_μB": {"Pu": 1.03}, "net_spin_moment_μB_per_formula_unit": 0.94}, "without_it_on_the_same_k_points": {"sizes_of_spin_moments_μB": {"Pu": 1.14}, "net_spin_moment_μB_per_formula_unit": 1.0}, "list_of_orders": [{"order": "spins opposed in none of the Pu–Pu pairs at 4.21 Å, all at 5.65 Å and none at 7.73 Å", "energy_meV_per_magnetic_atom": -0.2}, {"order": "spins opposed in none of the Pu–Pu pairs at 4.21 Å, all at 5.65 Å and all at 7.73 Å", "energy_meV_per_magnetic_atom": -0.2}, {"order": "parallel spins", "energy_meV_per_magnetic_atom": 0}, {"order": "spins opposed in none of the Pu–Pu pairs at 4.21 Å, none at 5.65 Å and all at 7.73 Å", "energy_meV_per_magnetic_atom": 0.1}, {"order": "spins opposed in all of the Pu–Pu pairs at 4.21 Å, all at 5.65 Å and none at 7.73 Å", "energy_meV_per_magnetic_atom": 0.9}]}, "ground_state": {"method": "r²SCAN", "program": "dft", "energy_above_hull_meV_per_atom": 43}, "notes_on_the_results": {"notes": ["By their coarse meshes of k-points, the list's energies can be several meV off.", "The magnetic order is undecided, since the lowest states are too close to rank with confidence. One of them has opposed spins and no net moment, and the values are for another.", "No state is clearly lower than this one, of those found from nine collinear starts. The list's distances and energies, per Pu, are from rougher runs with fewer k-points, on the structure relaxed from parallel spins. With the full k-points, and relaxed only where that promised a gain, the best other state lies 0.2 meV per Pu lower. That is so slight that parallel spins are shown by convention. The gap depends on the order: in r²SCAN and on the same k-points, another state, with opposed spins and no net moment, has a gap that is 0.12 eV wider. The list leaves out further states, from +1.0 up."]}}